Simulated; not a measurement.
{"formula": "Rb2CeNp2S6", "space_group": "C2/m", "property": "electric field gradients and quadrupole couplings", "method": {"name": "r²SCAN+rVV10", "program": "dft", "known_error": "In our tests on 74 crystals, none a known magnet or with a U, 83 quadrupole couplings lay typically 10% from the measured ones, but small ones can be far off, and in four salts with nearly degenerate d orbitals Fe's Mössbauer splittings were mostly 1.6 to 3 times too large."}, "notes": ["The gradients are for atoms at rest. Vzz is the tensor's principal value of largest size. A coupling is the size of eQVzz/h, for the isotope's tabulated quadrupole moment Q (Stone, IAEA, INDC(NDS)-0833, 2021). A site's number counts its element's sites in the structure's order.", "Spin–orbit coupling is left out, which can move the gradients at and beside Ce and Np. In our tests it moved some heavy elements' by next to nothing, and Bi's in Bi₂Se₃ by over half.", "The gradients are those of the magnetic state, whose order, uneven filling of the orbitals or slight distortion can give a site a gradient or an asymmetry that the structure's symmetry forbids. Where it makes a site's atoms differ, the largest is given. An NQR line leaves out the hyperfine field of that order, which would split it.", "The remaining notes are on the crystal's structure and ground state.", "r²SCAN leaves the 4f electron of trivalent Ce at the Fermi level, which can make an insulator a metal. A partly filled 4f shell has several states in r²SCAN, and a calculation can end in one that is up to 0.1 eV per atom above the lowest.", "A partly filled 5f shell has several states in r²SCAN, and a calculation can end in one that is up to 0.1 eV per atom above the lowest, with another gap and another ranking of the magnetic orders.", "The ground state's moments on neptunium are the spins alone, without the orbital moments that spin–orbit coupling brings. The real moments on neptunium, and their order, may be quite different, or they may vanish.", "r²SCAN puts the filled 5f levels of neptunium too high and the empty ones too low, so the real gap may be much wider than r²SCAN's.", "With spin–orbit coupling a gap in r²SCAN+rVV10 is usually too narrow, so it needn't be nearer the real one than the gap without.", "r²SCAN+rVV10 can choose the wrong magnetic order, or give one to a crystal that really has none."], "caution": "The crystal's structure or ground state is in some doubt; see the notes after the results.", "structure": {"cell": {"a": 7.101, "b": 12.3, "c": 8.069, "beta": 106.96}, "sites": [["Rb", "4g", 0, 0.1669, 0], ["Ce", "2c", 0, 0, 0.5], ["Np", "4h", 0, 0.3342, 0.5], ["S", "4i", 0.2682, 0, 0.3096], ["S", "8j", 0.2286, 0.1679, 0.6895]], "relaxed_in": "r²SCAN+rVV10", "starting_structure": "a calculated one from the Alexandria database"}, "values": {"sites": {"Rb": {"Vzz_1e21_V_per_m2": -4.98, "asymmetry": 0.0, "Vzz_axis": "at 44° to its shortest bond (to S)", "isotope": "87Rb", "quadrupole_coupling_size_MHz": 16.1, "highest_NQR_line_MHz": 8.04}, "Ce": {"Vzz_1e21_V_per_m2": null}, "Np": {"Vzz_1e21_V_per_m2": null}, "S1": {"Vzz_1e21_V_per_m2": 0.63, "asymmetry": 0.6, "isotope": "33S", "quadrupole_coupling_size_MHz": 1.05, "highest_NQR_line_MHz": 0.556}, "S2": {"Vzz_1e21_V_per_m2": 0.44, "asymmetry": 0.36, "isotope": "33S", "quadrupole_coupling_size_MHz": 0.73, "highest_NQR_line_MHz": 0.373}}}, "ground_state": {"method": "r²SCAN+rVV10", "program": "dft", "energy_above_hull_meV_per_atom": 25, "magnetic_order": "ferromagnetic", "kind_of_order_is_decided_in_this_method": false}, "notes_on_the_results": {"notes": ["In 10²¹ V/m², Vzz comes out as +5.57 (asymmetry 0.24) at Ce and +20.1 (asymmetry 0.06) at Np. That isn't given as a value, since the f shell may be partly filled, and this calculation can't be relied on for which of its orbitals are filled.", "The remaining notes are on the crystal's structure and ground state.", "The magnetic order is undecided, since the lowest states are too close to rank with confidence."]}, "run_times": {"this_property": ["r²SCAN+rVV10 single point with electric field gradients (11 atoms, 108 k-points, spin-polarised): 71 s on 16 vCPUs (Intel Xeon)."]}}